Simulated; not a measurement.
{"formula": "LaIn6Sn", "space_group": "Cmmm", "property": "orbital make-up of the electronic states", "method": {"name": "r²SCAN, with Löwdin's projections of the states", "program": "our DFT code", "known_error": "In our tests on 61 crystals, our DFT code and VASP agreed within 0.05 eV on a centre and 1 point on a share nine times in ten, but another choice of orbitals often changes a share by 10 to 60% of itself, and typically moves a centre by 0.1 eV, or by 0.3 for an early metal's d and 0.7 for a metal's p."}, "notes": ["Our DFT code projects the states on free atoms' orbitals, made orthogonal by Löwdin's method, and our own script averages over energy, so counts and shares are approximate.", "A shell's centre is the mean energy of the middle 80% of its filled states, over all its element's atoms, and its marks are the means around their 10% and 90% points. Its count includes its share of the bonds, so a formally empty shell has one too.", "Energies are from the Fermi level, and states are counted down to −12 eV, or −17 for La 5d, In 5s, In 5p, Sn 5s and Sn 5p. A shell may have gaps between its marks, so its centre is a mean and needn't be a level. Weight in a distant band can pull a mark far out, and the centre too.", "Densities of states are of both spins, and are converged to about 5%, except beside narrow peaks and in dips. Those at the Fermi level are averaged over about 0.1 eV, so beside a steep edge they take in its tail.", "The rest of the states lies in shells that aren't named, such as most elements' outer s, or in no orbital, as between the atoms. Most metals' empty p shells aren't projected on, so their neighbours' counts and shares take in part of that weight.", "The d shell of La is wide enough to take in part of the neighbours' states, so its weight in the filled states and at the Fermi level can be too high.", "The f shell of La is empty in the free atom, so its count is mixed in from other states, and its weight in the filled states and at the Fermi level depends much on the projection.", "These states are calculated without spin–orbit coupling, which would split In 5p and Sn 5p.", "The remaining notes are on the crystal's structure and ground state.", "r²SCAN puts grey tin, the reference for Sn, about 0.1 eV per atom too far below white tin, the metal (against the real difference in Mehl et al., arXiv:2010.07168). So a metal's formation energy can be about 0.1 eV too high for each Sn atom, as our fit to measured intermetallics also finds, with a wide scatter. That changes its energy above the hull only where elemental Sn is a competing phase."], "structure": {"cell": {"a": 6.974, "b": 11.303, "c": 5.489}, "sites": [["La", "2a", 0, 0, 0], ["In", "4e", 0.25, 0.25, 0], ["In", "4h", 0.2909, 0, 0.5], ["In", "4j", 0, 0.2173, 0.5], ["Sn", "2b", 0.5, 0, 0]], "relaxed_in": "r²SCAN", "starting_structure": "a calculated one from the Alexandria database"}, "values": {"filled_shells": {"La 5d": {"electrons_per_atom": 2.4, "centre_eV": -2.37, "lower_mark_eV": -6.1, "upper_mark_eV": -0.4}, "La 4f": {"electrons_per_atom": 0.2, "centre_eV": -1.2, "lower_mark_eV": -3.8, "upper_mark_eV": -0.1}, "In 5s": {"electrons_per_atom": 1.2, "centre_eV": -4.87, "lower_mark_eV": -8.1, "upper_mark_eV": -1.3}, "In 5p": {"electrons_per_atom": 1.7, "centre_eV": -3.15, "lower_mark_eV": -7.6, "upper_mark_eV": -0.5}, "Sn 5s": {"electrons_per_atom": 1.4, "centre_eV": -6.94, "lower_mark_eV": -9.3, "upper_mark_eV": -2.5}, "Sn 5p": {"electrons_per_atom": 2.4, "centre_eV": -2.86, "lower_mark_eV": -6.7, "upper_mark_eV": -0.6}}, "states_at_the_fermi_level_per_eV_per_atom": 0.51, "mean_states_per_eV_per_atom_in_ranges_from_the_fermi_level": {"−1.5 to 0 eV": 0.52, "−0.3 to 0 eV": 0.46, "0 to 0.3 eV": 0.53, "0 to 1.5 eV": 0.59}, "shares_at_the_fermi_level_percent": {"In 5p": 50, "La 5d": 16, "In 5s": 15, "Sn 5p": 10, "La 4f": 4, "Sn 5s": 2, "the rest": 3}, "states_at_the_fermi_level_per_eV_per_atom_of_its_element": {"La 5d": 0.67, "La 4f": 0.16, "In 5s": 0.1, "In 5p": 0.34, "Sn 5s": 0.083, "Sn 5p": 0.4}}, "ground_state": {"method": "r²SCAN", "program": "our DFT code", "energy_above_hull_meV_per_atom": 76, "magnetic_order": "none"}, "notes_on_the_results": {"notes": ["Within 1.5 eV of the Fermi level the density of states, per eV and atom and averaged over about 0.1 eV, is highest (0.77) at the upper end of that range. Within 1.5 eV of the Fermi level it is lowest (0.46) at −0.20 eV."]}, "run_times": {"this_property": ["Our DFT code, r²SCAN single point with density of states (8 atoms, 252 k-points, 1,452-point k-mesh for the density of states): 40 s on 16 vCPUs (Intel Xeon)."]}}